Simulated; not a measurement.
{"formula": "TlTa(PO4)2", "space_group": "C2/m", "property": "orbital make-up of the electronic states", "method": {"name": "r²SCAN, with Löwdin's projections of the states", "program": "our DFT code", "known_error": "In our tests on 61 crystals, our DFT code and VASP agreed within 0.05 eV on a centre and 1 point on a share nine times in ten, but another choice of orbitals often changes a share by 10 to 60% of itself, and typically moves a centre by 0.1 eV, or by 0.3 for an early metal's d and 0.7 for a metal's p."}, "notes": ["Our DFT code projects the states on free atoms' orbitals, made orthogonal by Löwdin's method, and our own script averages over energy, so counts and shares are approximate.", "A shell's centre is the mean energy of the middle 80% of its filled states, over all its element's atoms, and its marks are the means around their 10% and 90% points. Its count includes its share of the bonds, so a formally empty shell has one too.", "What a shell has below the lowest energy that is counted, as in the 2s bands of N, O and F, is left out, so its count can be short.", "Energies are from the valence-band top, and states are counted down to −12 eV, or −17 for Tl 6s. A shell may have gaps between its marks, so its centre is a mean and needn't be a level. Weight in a distant band can pull a mark far out, and the centre too.", "The shares of the highest filled and the lowest empty state are means over any states that are degenerate with them. Those within 0.3 eV can differ, since a flatter band nearby can outweigh that state.", "The rest of the states lies in shells that aren't named, such as most elements' outer s, or in no orbital, as between the atoms. Most metals' empty p shells aren't projected on, so their neighbours' counts and shares take in part of that weight.", "These states are calculated without spin–orbit coupling, which would split Ta 5d and Tl 6p.", "The remaining notes are on the crystal's structure and ground state.", "In a wide-gap oxide of Ti, V, Nb, Ta, Mo or W, the gap in r²SCAN is typically 0 to 15% below the measured edge of absorption, by our tests."], "values": {"filled_shells": {"Tl 6s": {"electrons_per_atom": 2.0, "centre_eV": -1.76, "lower_mark_eV": -3.9, "upper_mark_eV": -0.1}, "Tl 6p": {"electrons_per_atom": 0.4, "centre_eV": -2.58, "lower_mark_eV": -4.9, "upper_mark_eV": -0.6}, "Ta 5d": {"electrons_per_atom": 2.3, "centre_eV": -5.12, "lower_mark_eV": -8.7, "upper_mark_eV": -2.1}, "P 3p": {"electrons_per_atom": 1.1, "centre_eV": -5.28, "lower_mark_eV": -7.7, "upper_mark_eV": -1.8}, "O 2p": {"electrons_per_atom": 5.0, "centre_eV": -3.1, "lower_mark_eV": -7.1, "upper_mark_eV": -0.6}}, "shares_within_0.3_eV_of_the_valence_band_top_percent": {"O 2p": 72, "Tl 6s": 24, "P 3p": 2, "the rest": 2}, "shares_within_0.3_eV_of_the_conduction_band_bottom_percent": {"Ta 5d": 73, "O 2p": 14, "P 3p": 5, "Tl 6p": 2, "the rest": 6}, "shares_of_the_highest_filled_state_percent": {"O 2p": 69, "Tl 6s": 28, "P 3p": 2, "the rest": 2}, "shares_of_the_lowest_empty_state_percent": {"Ta 5d": 74, "O 2p": 10, "P 3p": 7, "Tl 6p": 4, "the rest": 5}}, "structure": {"cell": {"a": 8.645, "b": 5.238, "c": 8.365, "beta": 92.91}, "sites": [["Tl", "2a", 0, 0, 0], ["Ta", "2c", 0, 0, 0.5], ["P", "4i", 0.3561, 0, 0.7044], ["O", "4i", 0.2136, 0, 0.5826], ["O", "4i", 0.3162, 0, 0.8741], ["O", "8j", 0.0465, 0.2633, 0.341]], "relaxed_in": "r²SCAN", "starting_structure": "a calculated one from the Open Quantum Materials Database"}, "ground_state": {"method": "r²SCAN", "program": "our DFT code", "energy_above_hull_meV_per_atom": 0, "magnetic_order": "none"}, "notes_on_the_results": {"notes": ["The remaining notes are on the crystal's structure and ground state.", "An estimate puts this formula's other structure higher. It rests on a stored DFT result in our DFT code's r²SCAN+rVV10, shifted by a fit to the scale of our DFT code's r²SCAN. Only the shift depends on a structure that a learned potential relaxed."]}, "run_times": {"this_property": ["Our DFT code, r²SCAN single point with density of states (12 atoms, 108 k-points, 1,183-point k-mesh for the density of states): 13 s on 16 vCPUs (AMD EPYC)."]}}